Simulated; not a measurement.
{"formula": "CsY(BH4)4", "space_group": "I4_1/a", "property": "infrared spectrum", "method": {"name": "r²SCAN, from the harmonic vibrations at Γ and the Born charges", "program": "dft", "known_error": "In our tests of r²SCAN on 200 measured infrared and Raman lines of 41 crystals, half of the frequencies were within 1.6% and nine in ten within 7%, soft ones worst, but no intensity was compared with a measurement."}, "notes": ["By symmetry, the optical modes are 15Ag + 17Bg + 17Eg, seen in Raman spectra alone; 16Au + 16Eu, seen in infrared spectra alone; and 15Bu, seen in neither.", "Only a few kinds of bond are examined in naming a mode's motion, so it may also stretch others.", "The lines are at their harmonic, transverse frequencies, and a negative one is imaginary. Stability away from Γ wasn't calculated. Intensities are areas, averaged over directions and for a mole of the formula as it's written. A relative one has the largest as 100, and is null where symmetry forbids the line. Brackets give the direction of the field that is absorbed. Only the main shares of the kinetic energy are given.", "Harmonic stretches of bonds to H lie several per cent above the real ones.", "The remaining notes are on the crystal's structure and ground state.", "The gap in r²SCAN is typically 20 to 30% too narrow, by our tests."], "caution": "Some of these results are doubtful; see the notes after them.", "values": {"infrared_active_lines": 32, "strongest_line_cm-1": null, "as_calculated_for_the_unstable_structure": {"strongest_line_cm-1": 2347, "its_intensity_km_per_mol": 781, "total_intensity_km_per_mol": 5458, "highest_polar_longitudinal_frequency_cm-1": 2579, "lines": [{"frequency_cm-1": -132, "symmetry": "Au (∥ c)", "relative_intensity": 0, "raman_active": false, "kinetic_energy": "H 99%", "motion": "turns BH₄ groups"}, {"frequency_cm-1": -104, "symmetry": "Bg", "relative_intensity": null, "raman_active": true, "kinetic_energy": "H 99%", "motion": "turns BH₄ groups"}, {"frequency_cm-1": 29, "symmetry": "Eg", "relative_intensity": null, "raman_active": true, "kinetic_energy": "Cs 91%"}, {"frequency_cm-1": 40, "symmetry": "Eu (⊥ c)", "relative_intensity": 6, "raman_active": false, "kinetic_energy": "Cs 44%, B 25%, Y 21%"}, {"frequency_cm-1": 43, "symmetry": "Bg", "relative_intensity": null, "raman_active": true, "kinetic_energy": "Cs 82%"}, {"frequency_cm-1": 46, "symmetry": "Au (∥ c)", "relative_intensity": 2, "raman_active": false, "kinetic_energy": "Cs 51%, Y 36%"}, {"frequency_cm-1": 62, "symmetry": "Bg", "relative_intensity": null, "raman_active": true, "kinetic_energy": "Y 59%, Cs 18%, B 17%"}, {"frequency_cm-1": 65, "symmetry": "Eg", "relative_intensity": null, "raman_active": true, "kinetic_energy": "Y 53%, B 25%, H 16%"}, {"frequency_cm-1": 67, "symmetry": "Eu (⊥ c)", "relative_intensity": 0, "raman_active": false, "kinetic_energy": "B 51%, H 33%", "motion": "shifts BH₄ groups"}, {"frequency_cm-1": 85, "symmetry": "Eg", "relative_intensity": null, "raman_active": true, "kinetic_energy": "B 47%, H 40%", "motion": "shifts BH₄ groups"}, {"frequency_cm-1": 95, "symmetry": "Ag", "relative_intensity": null, "raman_active": true, "kinetic_energy": "B 72%, H 28%", "motion": "shifts BH₄ groups"}, {"frequency_cm-1": 123, "symmetry": "Bu", "relative_intensity": null, "raman_active": false, "kinetic_energy": "B 69%, H 31%", "motion": "shifts BH₄ groups"}, {"frequency_cm-1": 139, "symmetry": "Au (∥ c)", "relative_intensity": 9, "raman_active": false, "kinetic_energy": "B 61%, H 25%", "motion": "shifts BH₄ groups"}, {"frequency_cm-1": 146, "symmetry": "Eg", "relative_intensity": null, "raman_active": true, "kinetic_energy": "H 75%, B 20%", "motion": "turns BH₄ groups"}, {"frequency_cm-1": 151, "symmetry": "Eu (⊥ c)", "relative_intensity": 0, "raman_active": false, "kinetic_energy": "H 89%", "motion": "turns BH₄ groups"}, {"frequency_cm-1": 155, "symmetry": "Ag", "relative_intensity": null, "raman_active": true, "kinetic_energy": "B 72%, H 28%", "motion": "shifts BH₄ groups"}, {"frequency_cm-1": 159, "symmetry": "Bg", "relative_intensity": null, "raman_active": true, "kinetic_energy": "B 65%, H 26%", "motion": "shifts BH₄ groups"}, {"frequency_cm-1": 168, "symmetry": "Bu", "relative_intensity": null, "raman_active": false, "kinetic_energy": "B 68%, H 32%", "motion": "shifts BH₄ groups"}, {"frequency_cm-1": 173, "symmetry": "Eu (⊥ c)", "relative_intensity": 14, "raman_active": false, "kinetic_energy": "B 58%, H 24%, Y 18%", "motion": "shifts BH₄ groups"}, {"frequency_cm-1": 174, "symmetry": "Bu", "relative_intensity": null, "raman_active": false, "kinetic_energy": "H 92%", "motion": "turns BH₄ groups"}, {"frequency_cm-1": 181, "symmetry": "Bg", "relative_intensity": null, "raman_active": true, "kinetic_energy": "B 72%, H 28%", "motion": "shifts BH₄ groups"}, {"frequency_cm-1": 190, "symmetry": "Eg", "relative_intensity": null, "raman_active": true, "kinetic_energy": "B 63%, H 28%", "motion": "shifts BH₄ groups"}, {"frequency_cm-1": 192, "symmetry": "Ag", "relative_intensity": null, "raman_active": true, "kinetic_energy": "H 100%", "motion": "turns BH₄ groups"}, {"frequency_cm-1": 203, "symmetry": "Au (∥ c)", "relative_intensity": 0, "raman_active": false, "kinetic_energy": "B 72%, H 28%", "motion": "shifts BH₄ groups"}, {"frequency_cm-1": 406, "symmetry": "Au (∥ c)", "relative_intensity": 37, "raman_active": false, "kinetic_energy": "B 59%, H 24%, Y 18%", "motion": "shifts BH₄ groups"}, {"frequency_cm-1": 414, "symmetry": "Eg", "relative_intensity": null, "raman_active": true, "kinetic_energy": "B 55%, H 27%, Y 18%", "motion": "shifts BH₄ groups"}, {"frequency_cm-1": 416, "symmetry": "Eu (⊥ c)", "relative_intensity": 89, "raman_active": false, "kinetic_energy": "B 56%, H 24%, Y 20%", "motion": "shifts BH₄ groups"}, {"frequency_cm-1": 433, "symmetry": "Bg", "relative_intensity": null, "raman_active": true, "kinetic_energy": "B 62%, H 22%, Y 16%", "motion": "shifts BH₄ groups"}, {"frequency_cm-1": 435, "symmetry": "Bu", "relative_intensity": null, "raman_active": false, "kinetic_energy": "B 57%, H 43%", "motion": "shifts BH₄ groups"}, {"frequency_cm-1": 451, "symmetry": "Ag", "relative_intensity": null, "raman_active": true, "kinetic_energy": "B 70%, H 30%", "motion": "shifts BH₄ groups"}, {"frequency_cm-1": 470, "symmetry": "Eg", "relative_intensity": null, "raman_active": true, "kinetic_energy": "H 92%", "motion": "turns BH₄ groups"}, {"frequency_cm-1": 474, "symmetry": "Eu (⊥ c)", "relative_intensity": 0, "raman_active": false, "kinetic_energy": "H 94%", "motion": "turns BH₄ groups"}, {"frequency_cm-1": 476, "symmetry": "Bu", "relative_intensity": null, "raman_active": false, "kinetic_energy": "H 76%, B 24%", "motion": "turns BH₄ groups"}, {"frequency_cm-1": 480, "symmetry": "Ag", "relative_intensity": null, "raman_active": true, "kinetic_energy": "H 89%", "motion": "turns BH₄ groups"}, {"frequency_cm-1": 504, "symmetry": "Au (∥ c)", "relative_intensity": 0, "raman_active": false, "kinetic_energy": "H 95%", "motion": "turns BH₄ groups"}, {"frequency_cm-1": 504, "symmetry": "Eg", "relative_intensity": null, "raman_active": true, "kinetic_energy": "H 92%", "motion": "turns BH₄ groups"}, {"frequency_cm-1": 510, "symmetry": "Bg", "relative_intensity": null, "raman_active": true, "kinetic_energy": "H 93%", "motion": "turns BH₄ groups"}, {"frequency_cm-1": 510, "symmetry": "Eu (⊥ c)", "relative_intensity": 1, "raman_active": false, "kinetic_energy": "H 93%", "motion": "turns BH₄ groups"}, {"frequency_cm-1": 522, "symmetry": "Au (∥ c)", "relative_intensity": 0, "raman_active": false, "kinetic_energy": "H 93%", "motion": "turns BH₄ groups"}, {"frequency_cm-1": 523, "symmetry": "Bu", "relative_intensity": null, "raman_active": false, "kinetic_energy": "H 97%", "motion": "turns BH₄ groups"}, {"frequency_cm-1": 526, "symmetry": "Ag", "relative_intensity": null, "raman_active": true, "kinetic_energy": "H 96%", "motion": "turns BH₄ groups"}, {"frequency_cm-1": 529, "symmetry": "Bg", "relative_intensity": null, "raman_active": true, "kinetic_energy": "H 96%", "motion": "turns BH₄ groups"}, {"frequency_cm-1": 1089, "symmetry": "Ag", "relative_intensity": null, "raman_active": true, "kinetic_energy": "H 85%", "motion": "bends BH₄ groups"}, {"frequency_cm-1": 1091, "symmetry": "Bu", "relative_intensity": null, "raman_active": false, "kinetic_energy": "H 85%", "motion": "bends BH₄ groups"}, {"frequency_cm-1": 1091, "symmetry": "Eu (⊥ c)", "relative_intensity": 5, "raman_active": false, "kinetic_energy": "H 85%", "motion": "bends BH₄ groups"}, {"frequency_cm-1": 1093, "symmetry": "Bg", "relative_intensity": null, "raman_active": true, "kinetic_energy": "H 86%", "motion": "bends BH₄ groups"}, {"frequency_cm-1": 1094, "symmetry": "Au (∥ c)", "relative_intensity": 0, "raman_active": false, "kinetic_energy": "H 86%", "motion": "bends BH₄ groups"}, {"frequency_cm-1": 1095, "symmetry": "Eg", "relative_intensity": null, "raman_active": true, "kinetic_energy": "H 85%", "motion": "bends BH₄ groups"}, {"frequency_cm-1": 1103, "symmetry": "Bu", "relative_intensity": null, "raman_active": false, "kinetic_energy": "H 85%", "motion": "bends BH₄ groups"}, {"frequency_cm-1": 1104, "symmetry": "Ag", "relative_intensity": null, "raman_active": true, "kinetic_energy": "H 85%", "motion": "bends BH₄ groups"}, {"frequency_cm-1": 1110, "symmetry": "Eu (⊥ c)", "relative_intensity": 9, "raman_active": false, "kinetic_energy": "H 85%", "motion": "bends BH₄ groups"}, {"frequency_cm-1": 1114, "symmetry": "Eg", "relative_intensity": null, "raman_active": true, "kinetic_energy": "H 86%", "motion": "bends BH₄ groups"}, {"frequency_cm-1": 1116, "symmetry": "Au (∥ c)", "relative_intensity": 10, "raman_active": false, "kinetic_energy": "H 85%", "motion": "bends BH₄ groups"}, {"frequency_cm-1": 1116, "symmetry": "Bg", "relative_intensity": null, "raman_active": true, "kinetic_energy": "H 86%", "motion": "bends BH₄ groups"}, {"frequency_cm-1": 1194, "symmetry": "Au (∥ c)", "relative_intensity": 33, "raman_active": false, "kinetic_energy": "H 84%, B 16%", "motion": "bends BH₄ groups"}, {"frequency_cm-1": 1198, "symmetry": "Eu (⊥ c)", "relative_intensity": 97, "raman_active": false, "kinetic_energy": "H 85%, B 15%", "motion": "bends BH₄ groups"}, {"frequency_cm-1": 1201, "symmetry": "Bg", "relative_intensity": null, "raman_active": true, "kinetic_energy": "H 85%", "motion": "bends BH₄ groups"}, {"frequency_cm-1": 1203, "symmetry": "Eg", "relative_intensity": null, "raman_active": true, "kinetic_energy": "H 85%, B 15%", "motion": "bends BH₄ groups"}, {"frequency_cm-1": 1229, "symmetry": "Bu", "relative_intensity": null, "raman_active": false, "kinetic_energy": "H 87%", "motion": "bends BH₄ groups"}, {"frequency_cm-1": 1232, "symmetry": "Ag", "relative_intensity": null, "raman_active": true, "kinetic_energy": "H 88%", "motion": "bends BH₄ groups"}, {"frequency_cm-1": 1261, "symmetry": "Ag", "relative_intensity": null, "raman_active": true, "kinetic_energy": "H 100%", "motion": "bends BH₄ groups"}, {"frequency_cm-1": 1264, "symmetry": "Bu", "relative_intensity": null, "raman_active": false, "kinetic_energy": "H 100%", "motion": "bends BH₄ groups"}, {"frequency_cm-1": 1265, "symmetry": "Eu (⊥ c)", "relative_intensity": 1, "raman_active": false, "kinetic_energy": "H 100%", "motion": "bends BH₄ groups"}, {"frequency_cm-1": 1266, "symmetry": "Eg", "relative_intensity": null, "raman_active": true, "kinetic_energy": "H 100%", "motion": "bends BH₄ groups"}, {"frequency_cm-1": 1281, "symmetry": "Bg", "relative_intensity": null, "raman_active": true, "kinetic_energy": "H 100%", "motion": "bends BH₄ groups"}, {"frequency_cm-1": 1283, "symmetry": "Ag", "relative_intensity": null, "raman_active": true, "kinetic_energy": "H 100%", "motion": "bends BH₄ groups"}, {"frequency_cm-1": 1284, "symmetry": "Eu (⊥ c)", "relative_intensity": 0, "raman_active": false, "kinetic_energy": "H 100%", "motion": "bends BH₄ groups"}, {"frequency_cm-1": 1284, "symmetry": "Bu", "relative_intensity": null, "raman_active": false, "kinetic_energy": "H 100%", "motion": "bends BH₄ groups"}, {"frequency_cm-1": 1285, "symmetry": "Au (∥ c)", "relative_intensity": 0, "raman_active": false, "kinetic_energy": "H 100%", "motion": "bends BH₄ groups"}, {"frequency_cm-1": 1285, "symmetry": "Eg", "relative_intensity": null, "raman_active": true, "kinetic_energy": "H 100%", "motion": "bends BH₄ groups"}, {"frequency_cm-1": 1285, "symmetry": "Bg", "relative_intensity": null, "raman_active": true, "kinetic_energy": "H 100%", "motion": "bends BH₄ groups"}, {"frequency_cm-1": 1287, "symmetry": "Au (∥ c)", "relative_intensity": 0, "raman_active": false, "kinetic_energy": "H 100%", "motion": "bends BH₄ groups"}, {"frequency_cm-1": 2299, "symmetry": "Au (∥ c)", "relative_intensity": 63, "raman_active": false, "kinetic_energy": "H 98%", "motion": "stretches B–H"}, {"frequency_cm-1": 2299, "symmetry": "Eu (⊥ c)", "relative_intensity": 25, "raman_active": false, "kinetic_energy": "H 95%", "motion": "stretches B–H"}, {"frequency_cm-1": 2299, "symmetry": "Eg", "relative_intensity": null, "raman_active": true, "kinetic_energy": "H 96%", "motion": "stretches B–H"}, {"frequency_cm-1": 2306, "symmetry": "Ag", "relative_intensity": null, "raman_active": true, "kinetic_energy": "H 95%", "motion": "stretches B–H"}, {"frequency_cm-1": 2309, "symmetry": "Bu", "relative_intensity": null, "raman_active": false, "kinetic_energy": "H 97%", "motion": "stretches B–H"}, {"frequency_cm-1": 2310, "symmetry": "Bg", "relative_intensity": null, "raman_active": true, "kinetic_energy": "H 98%", "motion": "stretches B–H"}, {"frequency_cm-1": 2317, "symmetry": "Bu", "relative_intensity": null, "raman_active": false, "kinetic_energy": "H 92%", "motion": "stretches B–H antisymmetrically"}, {"frequency_cm-1": 2318, "symmetry": "Eu (⊥ c)", "relative_intensity": 31, "raman_active": false, "kinetic_energy": "H 94%", "motion": "stretches B–H"}, {"frequency_cm-1": 2323, "symmetry": "Eg", "relative_intensity": null, "raman_active": true, "kinetic_energy": "H 94%", "motion": "stretches B–H"}, {"frequency_cm-1": 2327, "symmetry": "Ag", "relative_intensity": null, "raman_active": true, "kinetic_energy": "H 93%", "motion": "stretches B–H antisymmetrically"}, {"frequency_cm-1": 2330, "symmetry": "Au (∥ c)", "relative_intensity": 24, "raman_active": false, "kinetic_energy": "H 92%", "motion": "stretches B–H antisymmetrically"}, {"frequency_cm-1": 2338, "symmetry": "Ag", "relative_intensity": null, "raman_active": true, "kinetic_energy": "H 93%", "motion": "stretches B–H"}, {"frequency_cm-1": 2342, "symmetry": "Bu", "relative_intensity": null, "raman_active": false, "kinetic_energy": "H 92%", "motion": "stretches B–H antisymmetrically"}, {"frequency_cm-1": 2344, "symmetry": "Bg", "relative_intensity": null, "raman_active": true, "kinetic_energy": "H 91%", "motion": "stretches B–H antisymmetrically"}, {"frequency_cm-1": 2347, "symmetry": "Eu (⊥ c)", "relative_intensity": 100, "raman_active": false, "kinetic_energy": "H 92%", "motion": "stretches B–H antisymmetrically"}, {"frequency_cm-1": 2349, "symmetry": "Bg", "relative_intensity": null, "raman_active": true, "kinetic_energy": "H 92%", "motion": "stretches B–H antisymmetrically"}, {"frequency_cm-1": 2352, "symmetry": "Au (∥ c)", "relative_intensity": 4, "raman_active": false, "kinetic_energy": "H 92%", "motion": "stretches B–H antisymmetrically"}, {"frequency_cm-1": 2358, "symmetry": "Eg", "relative_intensity": null, "raman_active": true, "kinetic_energy": "H 91%", "motion": "stretches B–H antisymmetrically"}, {"frequency_cm-1": 2571, "symmetry": "Eu (⊥ c)", "relative_intensity": 94, "raman_active": false, "kinetic_energy": "H 91%", "motion": "stretches B–H antisymmetrically"}, {"frequency_cm-1": 2573, "symmetry": "Au (∥ c)", "relative_intensity": 42, "raman_active": false, "kinetic_energy": "H 91%", "motion": "stretches B–H antisymmetrically"}, {"frequency_cm-1": 2579, "symmetry": "Bu", "relative_intensity": null, "raman_active": false, "kinetic_energy": "H 91%", "motion": "stretches B–H antisymmetrically"}, {"frequency_cm-1": 2581, "symmetry": "Bg", "relative_intensity": null, "raman_active": true, "kinetic_energy": "H 91%", "motion": "stretches B–H antisymmetrically"}, {"frequency_cm-1": 2581, "symmetry": "Eg", "relative_intensity": null, "raman_active": true, "kinetic_energy": "H 91%", "motion": "stretches B–H antisymmetrically"}, {"frequency_cm-1": 2586, "symmetry": "Ag", "relative_intensity": null, "raman_active": true, "kinetic_energy": "H 91%", "motion": "stretches B–H antisymmetrically"}]}}, "structure": {"origin_choice": 2, "cell": {"a": 7.576, "c": 18.629}, "sites": [["Cs", "4a", 0, 0.25, 0.125], ["Y", "4b", 0, 0.25, 0.625], ["B", "16f", 0.1124, -0.0022, 0.6962], ["H", "16f", 0.0435, 0.4712, 0.7099], ["H", "16f", 0.1203, 0.4681, 0.369], ["H", "16f", 0.1271, 0.0801, 0.9805], ["H", "16f", 0.1151, 0.446, 0.543]], "relaxed_in": "r²SCAN", "starting_structure": "a calculated one from the Materials Project"}, "ground_state": {"method": "r²SCAN", "program": "dft", "energy_above_hull_meV_per_atom": 0, "magnetic_order": "none"}, "notes_on_the_results": {"notes": ["The second strongest line, at 1198 cm⁻¹, is 97% as strong as the strongest, so a small error could make them change places. No line or strength counts as a value, since the structure is unstable.", "The Born charges, as means over directions and each element's atoms, are 1.32 for Cs, 2.73 for Y, 0.10 for B and −0.28 for H.", "An imaginary frequency means that in r²SCAN the crystal would distort along that vibration. Moving the atoms along the vibration at 132i cm⁻¹ would lower the space group to I4_1."]}, "run_times": {"this_property": ["r²SCAN DFPT Γ-point phonons, permittivity and Born charges with their ground state (44 atoms, 3×3×3 k-mesh, further k-points of its own for the field's response): 47 s on 16 vCPUs (AMD EPYC)."]}}